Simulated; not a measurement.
{"formula": "Gd2W2O9", "space_group": "P2_1/c", "property": "electronic permittivity and Born charges", "method": {"name": "HSE06 perturbation theory, with the ions held, on the structure from r²SCAN, in its magnetic order", "program": "dft", "known_error": "In our tests of HSE06 on 15 magnetic insulators, beside four in which it gave no value or didn't finish, the electronic permittivity was typically 6% from the measured one, and no crystal's mean error was much over 10%, except in two compounds of Eu, whose values were 20 and 51% too high."}, "notes": ["The indices and the reflectance, at normal incidence, hold well below the gap and above the vibrations, and the polarisability is by Clausius and Mossotti's relation. A single permittivity is a mean over directions, and the single index and the reflectance follow from the mean electronic permittivity. The principal indices are listed lowest first, and the birefringence is their spread.", "Tensors have x along a and y in the plane of a and b, and a Born tensor is that of the atom at its site's listed position, with a row for each direction of the field. An element's sites are numbered in the structure's order.", "The structure's stability wasn't tested in HSE06.", "The values leave out spin–orbit coupling.", "The remaining notes are on the crystal's structure and ground state.", "In a wide-gap oxide of Ti, V, Nb, Ta, Mo or W, the gap in r²SCAN is typically 0 to 15% below the measured edge of absorption, by our tests.", "r²SCAN can choose the wrong magnetic order, or give one to a crystal that really has none."], "caution": "The crystal's structure or ground state is in some doubt; see the notes after the results.", "values": {"electronic_permittivity": 4.41, "refractive_index": 2.1, "principal_refractive_indices": [2.061, 2.068, 2.169], "birefringence": 0.108, "reflectance_below_the_gap": 0.126, "electronic_polarisability_Å3_per_formula_unit": 20.5, "electronic_permittivity_tensor": [[4.62, 0, -0.17], [0, 4.25, 0], [-0.17, 0, 4.36]], "born_charges_e": [{"site": "Gd1", "mean": 4.5, "tensor": [[4.19, -0.08, 0.23], [0.14, 4.76, 0.21], [0.05, -0.07, 4.56]]}, {"site": "Gd2", "mean": 4.46, "tensor": [[4.55, -0.08, -0.18], [0.24, 4.7, -0.13], [-0.36, 0.13, 4.14]]}, {"site": "W1", "mean": 6.27, "tensor": [[7.16, -0.22, -0.61], [-0.29, 5.35, 0.03], [-0.42, 0.01, 6.3]]}, {"site": "W2", "mean": 6.67, "tensor": [[7.53, -0.27, -0.59], [-0.67, 5.76, -0.22], [-0.6, -0.28, 6.72]]}, {"site": "O1", "mean": -2.22, "tensor": [[-1.32, 0.09, -0.33], [-0.06, -2.41, 1.35], [-0.32, 1.52, -2.95]]}, {"site": "O2", "mean": -2.6, "tensor": [[-2.64, 0.97, -0.34], [0.6, -2.93, 0.6], [-0.31, 0.69, -2.23]]}, {"site": "O3", "mean": -2.47, "tensor": [[-3.93, 0.35, 1.43], [0.46, -1.68, -0.4], [1.43, -0.19, -1.79]]}, {"site": "O4", "mean": -2.51, "tensor": [[-1.95, -0.48, -0.74], [-0.47, -2.57, -0.25], [-1.01, -0.18, -3.01]]}, {"site": "O5", "mean": -2.76, "tensor": [[-3.97, -0.06, 1.46], [-0.16, -2.1, 0.19], [1.92, 0.1, -2.21]]}, {"site": "O6", "mean": -2.18, "tensor": [[-2.04, 0.44, -0.86], [0.48, -1.79, -0.05], [-1.15, -0.07, -2.73]]}, {"site": "O7", "mean": -2.44, "tensor": [[-3.81, -0.27, 1.24], [-0.07, -1.68, 0.24], [1.39, 0.23, -1.84]]}, {"site": "O8", "mean": -2.47, "tensor": [[-2.4, -1.24, -0.44], [-1.09, -2.82, -0.94], [-0.32, -0.94, -2.2]]}, {"site": "O9", "mean": -2.25, "tensor": [[-1.39, -0.05, -0.28], [0.06, -2.6, -1.17], [-0.3, -1.52, -2.75]]}]}, "structure": {"cell": {"a": 7.579, "b": 9.726, "c": 9.19, "beta": 107.8}, "sites": [["Gd", "4e", 0.2107, 0.0474, 0.43], ["Gd", "4e", 0.2723, 0.0574, 0.8429], ["W", "4e", 0.0765, 0.7231, 0.4633], ["W", "4e", 0.4336, 0.7551, 0.7657], ["O", "4e", 0.0037, 0.0933, 0.1806], ["O", "4e", 0.0538, 0.1047, 0.6075], ["O", "4e", 0.0919, 0.2062, 0.931], ["O", "4e", 0.2366, 0.6341, 0.1439], ["O", "4e", 0.2455, 0.6848, 0.8643], ["O", "4e", 0.273, 0.6208, 0.5801], ["O", "4e", 0.3955, 0.2136, 0.3362], ["O", "4e", 0.4433, 0.0927, 0.6553], ["O", "4e", 0.489, 0.1153, 0.0909]], "relaxed_in": "r²SCAN", "starting_structure": "a calculated one from the Materials Project"}, "ground_state": {"method": "r²SCAN", "program": "dft", "energy_above_hull_meV_per_atom": 0, "magnetic_order": "antiferromagnetic", "kind_of_order_is_decided_in_this_method": false}, "notes_on_the_results": {"notes": ["The remaining notes are on the crystal's structure and ground state.", "Learned potentials relaxed some other structures of this formula and put them higher, and DFT didn't calculate them, so one may still be lower.", "The magnetic order is undecided, since the lowest states are too close to rank with confidence."]}, "run_times": {"this_property": ["HSE06 single point (52 atoms, 6 k-points, spin-polarised): 1.7 min on 16 vCPUs (AMD EPYC).", "HSE06 DFPT permittivity and Born charges with their ground state (52 atoms, 6 k-points, spin-polarised): 55 min on 32 vCPUs (Intel Xeon).", "Together these used 30 vCPU-hours."]}}